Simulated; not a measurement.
{"formula": "ZnInGaO4", "space_group": "R3m", "property": "relaxed structure and formation energy", "method": {"name": "r²SCAN", "program": "dft", "known_error": "On oxides and halides in our tests, it missed measured formation enthalpies by 0.07 eV per atom and volumes by 1% on average. Its competing phases and elements may have used one too. Put on one zero, their energies agreed within 0.13 meV per atom in nine of ten, but about one magnetic run in fifty ended in another state."}, "notes": ["A learned potential took the relaxation's first steps, and DFT finished it. No distortion of lower symmetry was looked for, except any that an order of spins or orbitals brings, so the crystal may be unstable against one.", "The hull is built from a list of measured and predicted phases of these elements, in the same method. Most of those were relaxed by a learned potential and then loosely by DFT, which in a few left the potential's cell as it was.", "A label such as O1 counts that element's sites, in the structure's order.", "The formation energy is relative to hcp Zn, tetragonal In, α-Ga and O₂ molecules.", "Our list of phases has no other structure of this formula, so none was compared.", "The relaxed crystal is itself among the listed phases, one from the Materials Project.", "The gap of an oxide of Zn, Cd, In or tetravalent Sn in r²SCAN is often half the real one."], "values": {"formation_energy_eV_per_atom": -1.879, "energy_above_hull_meV_per_atom": 22, "cohesive_energy_eV_per_atom": 4.46, "band_gap_eV": 1.77, "gap_is_direct": true, "least_direct_gap_eV": 1.77, "density_g_per_cm3": 6.4, "volume_Å3_per_atom": 11.64, "magnetic_order": "none", "dimensions_of_bonding": 3, "is_polar": true, "nearest_neighbours_Å": {"Ga–O": 1.91, "Zn–O": 1.97, "In–O": 2.19}, "neighbours": {"Zn": "5 O (1 at 1.97, 3 at 1.99 and 1 at 2.52 Å) [distorted ZnO₅ trigonal bipyramid]", "In": "6 O at 2.19 Å [InO₆ octahedron, angles 82 to 98°]", "Ga": "5 O (3 at 1.91, 1 at 1.95 and 1 at 1.97 Å) [GaO₅ trigonal bipyramid]", "O1": "3 Ga at 1.91 Å and 1 Zn at 2.52 Å", "O2": "1 Ga at 1.97 Å and 3 Zn at 1.99 Å", "O3": "1 Ga at 1.95 Å and 3 In at 2.19 Å", "O4": "1 Zn at 1.97 Å and 3 In at 2.19 Å"}, "shortest_distances_of_other_pairs_Å": {"Zn–Ga": 3.17, "Zn–Zn": 3.31, "In–In": 3.31, "Ga–Ga": 3.31, "In–Ga": 3.58, "Zn–In": 3.58}, "lowest_mixture_of_other_formulas": [{"formula": "ZnGa2O4", "space_group": "Fd-3m", "share_of_atoms": 0.5, "formation_energy_eV_per_atom": -2.012, "structure_is_from": "the Materials Project"}, {"formula": "In2O3", "space_group": "Ia-3", "share_of_atoms": 0.357, "formation_energy_eV_per_atom": -1.851, "structure_is_from": "the Materials Project"}, {"formula": "ZnO", "space_group": "P6_3mc", "share_of_atoms": 0.143, "formation_energy_eV_per_atom": -1.636, "structure_is_from": "the Materials Project"}], "energy_above_that_mixture_meV_per_atom": 22}, "measured": ["Measured on InGaZnO4 (R-3m): band gap 3.27 eV (powder, optical gap).", "Measured on InGaZnO4 (R-3m): band gap 3.5 eV (single crystal).", "Measured on InGaZnO4 (amorphous): density 5.9 g/cm³ (film, X-ray reflectivity)."], "structure": {"cell": {"a": 3.311, "c": 25.764}, "sites": [["Zn", "3a", 0, 0, 0], ["In", "3a", 0, 0, 0.2157], ["Ga", "3a", 0, 0, 0.4316], ["O", "3a", 0, 0, 0.0977], ["O", "3a", 0, 0, 0.3553], ["O", "3a", 0, 0, 0.5074], ["O", "3a", 0, 0, 0.9235]], "relaxed_in": "r²SCAN", "before_relaxation": {"source": "a calculated one from the Materials Project", "space_group": "R3m", "cell": {"a": 3.361, "c": 26.14}, "sites": [["Zn", "3a", 0, 0, 0], ["In", "3a", 0, 0, 0.2156], ["Ga", "3a", 0, 0, 0.4313], ["O", "3a", 0, 0, 0.0967], ["O", "3a", 0, 0, 0.3548], ["O", "3a", 0, 0, 0.507], ["O", "3a", 0, 0, 0.9232]]}}, "notes_on_the_results": {"notes": ["Through its 5 O, Zn shares edges with 3 Ga, and corners with 6 Zn (Zn–O–Zn 112°) and 3 In. Through its 6 O, In shares edges with 6 In, and corners with 3 Zn and 3 Ga. Through its 5 O, Ga shares edges with 3 Zn, and corners with 3 In and 6 Ga (Ga–O–Ga 120°).", "No moments survive from a start with parallel spins.", "The band gap is direct, at Γ."]}, "run_times": {"relaxation_and_ground_state": ["r²SCAN single point, 2 runs (7 atoms): 6 s (578 k-points) and 13 s (121 k-points, spin-polarised) on 4 vCPUs (Intel Xeon).", "r²SCAN relaxation (7 atoms, 121 k-points, 5 steps): 6 s on 4 vCPUs (Intel Xeon).", "r²SCAN single point with band energies, 2 runs (7 atoms, 121 k-points): 4 s (bands at 8 k-points) and 6 s (bands at 94 k-points) on 4 vCPUs (Intel Xeon).", "Together these used 2.3 vCPU-minutes."]}}